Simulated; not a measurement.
{"formula": "RbInSb", "space_group": "C2/m", "property": "Mössbauer parameters", "of": {"nucleus": "121Sb"}, "method": {"name": "r²SCAN+rVV10", "program": "dft", "known_error": "In our tests its isomer shifts missed 16 measured ones by 0.5 mm/s on average, and its quadrupole couplings missed 83 measured ones of various elements, three of them Sb's, by 10% in the median."}, "notes": ["The parameters are for atoms at rest. Velocities are for the γ ray of 37.13 keV. The coupling is eQVzz, for the ground level's tabulated quadrupole moment Q of −543 mb (Stone, IAEA, INDC(NDS)-0833, 2021).", "The isomer shift is against InSb, from the density at the nucleus by a straight line that is fitted to the measured shifts of 16 sites. In our tests that line put InSb itself at +0.47 mm/s, and not at zero. How well it ranks similar crystals hasn't been tested.", "Spin–orbit coupling is left out, which can move the gradients at and beside In and Sb. In our tests it moved some heavy elements' by next to nothing, and Bi's in Bi₂Se₃ by over half."], "caution": "The crystal's structure or ground state is in some doubt; see the notes after the results.", "values": {"sites": {"Sb": {"isomer_shift_mm_per_s": 0.1, "quadrupole_coupling_mm_per_s": 4.59, "Vzz_1e21_V_per_m2": -10.5, "asymmetry": 0.05, "Vzz_axis": "at 60° to its shortest bond (to In)"}}}, "structure": {"cell": {"a": 12.128, "b": 4.599, "c": 8.803, "beta": 121.42}, "sites": [["Rb", "4i", 0.0616, 0, 0.3499], ["In", "4i", 0.3625, 0, 0.9554], ["Sb", "4i", 0.2976, 0, 0.2369]], "relaxed_in": "r²SCAN+rVV10", "starting_structure": "a calculated one from the Open Quantum Materials Database"}, "ground_state": {"method": "r²SCAN+rVV10", "program": "dft", "energy_above_hull_meV_per_atom": 0, "magnetic_order": "none"}, "notes_on_the_results": {"notes": ["By Löwdin's projections, Sb's valence shell holds 1.61 s and 3.91 p electrons, of which the p orbital along the axis of Vzz holds 1.42 electrons, and the two across it 1.24 each on average. These counts move charge from anions to cations, so they compare only between sites with like neighbours, and to about 0.03 electron. In our tests an imbalance of under 0.2 electron followed the gradient poorly. In a few test crystals an s electron was worth about −19 mm/s of shift, and a p electron +1.", "The remaining notes are on the crystal's structure and ground state.", "In r²SCAN+rVV10, a gap as narrow as this crystal's is often half the real one, or less."]}, "run_times": {"this_property": ["r²SCAN+rVV10 single point with electric field gradients (6 atoms, 192 k-points): 19 s on 4 vCPUs (Intel Xeon).", "r²SCAN+rVV10 single point (6 atoms, 192 k-points): 33 s on 4 vCPUs (Intel Xeon).", "Together these used 3.5 vCPU-minutes."]}}